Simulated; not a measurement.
{"formula": "Ta4Rh5", "space_group": "I4/mmm", "property": "orbital make-up of the electronic states", "method": {"name": "r²SCAN, with Löwdin's projections of the states", "program": "our DFT code", "known_error": "In our tests on 61 crystals, our DFT code and VASP agreed within 0.05 eV on a centre and 1 point on a share nine times in ten, but another choice of orbitals often changes a share by 10 to 60% of itself, and typically moves a centre by 0.1 eV, or by 0.3 for an early metal's d and 0.7 for a metal's p."}, "notes": ["Our DFT code projects the states on free atoms' orbitals, made orthogonal by Löwdin's method, and our own script averages over energy, so counts and shares are approximate.", "A shell's centre is the mean energy of the middle 80% of its filled states, over all its element's atoms, and its marks are the means around their 10% and 90% points. Its count includes its share of the bonds, so a formally empty shell has one too.", "Energies are from the Fermi level, and states are counted down to −12 eV, or −17 for Ta 5d. A shell may have gaps between its marks, so its centre is a mean and needn't be a level. Weight in a distant band can pull a mark far out, and the centre too.", "Densities of states are of both spins, and are converged to about 5%, except beside narrow peaks and in dips. Those at the Fermi level are averaged over about 0.1 eV, so beside a steep edge they take in its tail.", "The rest of the states lies in shells that aren't named, such as most elements' outer s, or in no orbital, as between the atoms. Most metals' empty p shells aren't projected on, so their neighbours' counts and shares take in part of that weight.", "These states are calculated without spin–orbit coupling, which would split Ta 5d."], "values": {"filled_shells": {"Ta 5d": {"electrons_per_atom": 3.8, "centre_eV": -3.13, "lower_mark_eV": -5.6, "upper_mark_eV": -0.9}, "Rh 4d": {"electrons_per_atom": 8.2, "centre_eV": -3.52, "lower_mark_eV": -5.5, "upper_mark_eV": -1.6}}, "states_at_the_fermi_level_per_eV_per_atom": 0.79, "mean_states_per_eV_per_atom_in_ranges_from_the_fermi_level": {"−1.5 to 0 eV": 0.56, "−0.3 to 0 eV": 0.52, "0 to 0.3 eV": 1.1, "0 to 1.5 eV": 0.86}, "shares_at_the_fermi_level_percent": {"Ta 5d": 54, "Rh 4d": 40, "the rest": 6}, "states_at_the_fermi_level_per_eV_per_atom_of_its_element": {"Ta 5d": 0.96, "Rh 4d": 0.56}}, "structure": {"cell": {"a": 8.424, "c": 3.928}, "sites": [["Ta", "8i", 0.3132, 0, 0], ["Rh", "2a", 0, 0, 0], ["Rh", "8h", 0.3347, 0.3347, 0]], "relaxed_in": "r²SCAN", "starting_structure": "a calculated one from the Alexandria database"}, "ground_state": {"method": "r²SCAN", "program": "our DFT code", "energy_above_hull_meV_per_atom": 24, "magnetic_order": "none"}, "notes_on_the_results": {"notes": ["Within 1.5 eV of the Fermi level the density of states, per eV and atom and averaged over about 0.1 eV, is highest (1.21) at +0.30 eV. It stays above half of that from −0.13 to +0.97 eV. Within 1.5 eV of the Fermi level it is lowest (0.29) at −0.40 eV."]}, "run_times": {"this_property": ["Our DFT code, r²SCAN single point with density of states (9 atoms, 10×10×10 k-mesh, 18×18×18 k-mesh for the density of states): 28 s on 16 vCPUs (AMD EPYC)."]}}